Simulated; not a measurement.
{"formula": "Ba3(BO3)(PO4)", "space_group": "P6_3mc", "property": "phonon spectrum", "method": {"name": "harmonic phonons by finite displacements in r²SCAN", "program": "Our DFT code for the forces and phonopy 4.13 for the interpolation, with our own scripts for the force constants and sums", "known_error": "In our tests of r²SCAN, 11 of 136 crystals with a measured structure had an imaginary mode, and in 7 crystals whose lowest mode was at 20i to 73i cm⁻¹, VASP's lay within 9 cm⁻¹ of it."}, "notes": ["The force constants are from frozen waves at 4 distinct wavevectors, on a superlattice that is at least 11 Å across.", "The LO–TO splitting is from Born charges and ε∞ found by perturbation theory in our DFT code with r²SCAN.", "The optical frequencies at Γ are without the shift of the longitudinal modes.", "The zone's boundary is listed only where a wave doubles the cell.", "The dispersion's lines are in the reciprocal axes of the conventional cell, and run from Γ up to the wave that doubles the primitive cell. A point with * is interpolated, which is least sure for the lowest branches, and can make a real mode imaginary. At ζ = 0 the longitudinal modes have their shift for that direction. A mode with * that lies below the lowest calculated one may be the interpolation's own error.", "A negative frequency is an imaginary one.", "The remaining notes are on the crystal's structure and ground state.", "The gap in r²SCAN is typically 20 to 30% too narrow, by our tests."], "caution": "Some of these results are doubtful; see the notes after them.", "values": {"has_imaginary_modes": true, "most_imaginary_frequency_cm-1": -29, "most_imaginary_at": "M", "highest_frequency_cm-1": 1256, "optical_frequencies_at_gamma_cm-1": [37, 38, 44, 44, 48, 48, 55, 55, 66, 66, 91, 91, 92, 99, 99, 101, 107, 112, 112, 123, 123, 126, 126, 130, 139, 174, 176, 176, 176, 176, 204, 204, 205, 205, 208, 208, 223, 237, 266, 400, 400, 400, 400, 548, 548, 548, 548, 573, 573, 573, 573, 590, 597, 750, 756, 903, 903, 944, 945, 1032, 1032, 1032, 1032, 1060, 1107, 1196, 1196, 1196, 1196], "highest_longitudinal_frequency_at_gamma_cm-1": 1256, "frequencies_at_zone_boundary_cm-1": {"M": [-29, -15, 21, 46, 63, 70, 71, 74, 80, 82, 84, 85, 89, 93, 102, 102, 104, 112, 112, 113, 115, 135, 144, 145, 146, 153, 153, 164, 166, 181, 182, 182, 184, 187, 213, 214, 231, 244, 244, 246, 272, 272, 395, 396, 417, 420, 548, 548, 563, 563, 575, 575, 576, 580, 599, 600, 749, 749, 895, 896, 940, 941, 1031, 1031, 1049, 1055, 1070, 1072, 1189, 1189, 1248, 1250], "L": [-23, -23, 37, 37, 66, 66, 75, 75, 81, 81, 83, 83, 93, 93, 103, 103, 109, 109, 114, 114, 118, 118, 146, 146, 148, 148, 159, 159, 175, 175, 183, 183, 185, 185, 213, 213, 239, 239, 244, 244, 272, 272, 395, 395, 418, 418, 548, 548, 563, 563, 575, 575, 578, 578, 599, 599, 749, 749, 896, 896, 941, 941, 1031, 1031, 1052, 1052, 1071, 1071, 1189, 1189, 1249, 1249], "A": [27, 27, 27, 27, 37, 37, 52, 52, 52, 52, 56, 56, 79, 79, 79, 79, 106, 106, 106, 106, 114, 114, 125, 125, 125, 125, 133, 133, 176, 176, 176, 176, 204, 204, 204, 204, 208, 208, 228, 228, 276, 276, 400, 400, 400, 400, 548, 548, 548, 548, 573, 573, 573, 573, 599, 599, 756, 756, 903, 903, 945, 945, 1032, 1032, 1032, 1032, 1107, 1107, 1196, 1196, 1196, 1196]}, "dispersion_cm-1": {"(ζ, 0, 0)": {"ζ = 0": [0, 0, 0, 37, 38, 44, 44, 48, 53, 55, 55, 66, 66, 91, 92, 92, 99, 100, 101, 107, 112, 112, 123, 123, 126, 130, 139, 146, 174, 176, 176, 177, 189, 204, 205, 205, 208, 208, 223, 237, 266, 280, 400, 400, 400, 400, 548, 548, 548, 559, 573, 573, 573, 577, 590, 597, 750, 757, 903, 903, 944, 945, 1032, 1032, 1032, 1054, 1060, 1107, 1196, 1196, 1196, 1256], "ζ = 1/4*": [15, 18, 39, 42, 48, 49, 62, 66, 70, 75, 80, 84, 87, 89, 93, 100, 102, 107, 108, 113, 114, 122, 131, 132, 133, 139, 151, 163, 168, 178, 178, 180, 182, 188, 207, 208, 228, 228, 228, 249, 260, 277, 397, 398, 410, 410, 548, 548, 555, 561, 574, 574, 578, 582, 590, 592, 749, 751, 898, 899, 942, 943, 1031, 1031, 1050, 1052, 1065, 1078, 1192, 1193, 1233, 1255], "ζ = 1/2": [-29, -15, 21, 46, 63, 70, 71, 74, 80, 82, 84, 85, 89, 93, 102, 102, 104, 112, 112, 113, 115, 135, 144, 145, 146, 153, 153, 164, 166, 181, 182, 182, 184, 187, 213, 214, 231, 244, 244, 246, 272, 272, 395, 396, 417, 420, 548, 548, 563, 563, 575, 575, 576, 580, 599, 600, 749, 749, 895, 896, 940, 941, 1031, 1031, 1049, 1055, 1070, 1072, 1189, 1189, 1248, 1250]}, "(ζ, ζ, 0)": {"ζ = 0": [0, 0, 0, 37, 38, 44, 44, 48, 53, 55, 55, 66, 66, 91, 92, 92, 99, 100, 101, 107, 112, 112, 123, 123, 126, 130, 139, 146, 174, 176, 176, 177, 189, 204, 205, 205, 208, 208, 223, 237, 266, 280, 400, 400, 400, 400, 548, 548, 548, 559, 573, 573, 573, 577, 590, 597, 750, 757, 903, 903, 944, 945, 1032, 1032, 1032, 1054, 1060, 1107, 1196, 1196, 1196, 1256], "ζ = 1/3*": [-38, -38, 56, 56, 65, 75, 75, 77, 84, 84, 86, 86, 91, 91, 101, 101, 111, 125, 125, 130, 130, 135, 141, 141, 154, 154, 159, 159, 163, 166, 166, 182, 189, 206, 228, 228, 243, 244, 246, 246, 250, 250, 405, 405, 411, 411, 546, 546, 565, 565, 574, 580, 583, 583, 595, 596, 748, 748, 895, 895, 940, 940, 1038, 1038, 1047, 1055, 1066, 1066, 1205, 1205, 1233, 1233], "ζ = 1/2": [-29, -15, 21, 46, 63, 70, 71, 74, 80, 82, 84, 85, 89, 93, 102, 102, 104, 112, 112, 113, 115, 135, 144, 145, 146, 153, 153, 164, 166, 181, 182, 182, 184, 187, 213, 214, 231, 244, 244, 246, 272, 272, 395, 396, 417, 420, 548, 548, 563, 563, 575, 575, 576, 580, 599, 600, 749, 749, 895, 896, 940, 941, 1031, 1031, 1049, 1055, 1070, 1072, 1189, 1189, 1248, 1250]}, "(0, 0, ζ)": {"ζ = 0": [0, 0, 0, 37, 38, 44, 44, 48, 48, 55, 55, 66, 66, 91, 91, 92, 99, 99, 101, 111, 112, 112, 123, 123, 126, 126, 130, 140, 176, 176, 177, 177, 204, 204, 205, 205, 208, 208, 222, 237, 266, 283, 400, 400, 400, 400, 548, 548, 548, 548, 573, 573, 573, 573, 597, 601, 757, 757, 903, 903, 944, 945, 1031, 1031, 1032, 1032, 1106, 1107, 1196, 1196, 1196, 1196], "ζ = 1/4*": [14, 14, 29, 37, 37, 38, 38, 49, 49, 54, 54, 71, 71, 78, 86, 86, 102, 102, 110, 110, 110, 112, 124, 124, 126, 126, 130, 138, 176, 176, 176, 176, 204, 204, 205, 205, 208, 208, 224, 234, 270, 281, 400, 400, 400, 400, 548, 548, 548, 548, 573, 573, 573, 573, 598, 600, 757, 757, 903, 903, 944, 945, 1032, 1032, 1032, 1032, 1106, 1107, 1196, 1196, 1196, 1196], "ζ = 1/2": [27, 27, 27, 27, 37, 37, 52, 52, 52, 52, 56, 56, 79, 79, 79, 79, 106, 106, 106, 106, 114, 114, 125, 125, 125, 125, 133, 133, 176, 176, 176, 176, 204, 204, 204, 204, 208, 208, 228, 228, 276, 276, 400, 400, 400, 400, 548, 548, 548, 548, 573, 573, 573, 573, 599, 599, 756, 756, 903, 903, 945, 945, 1032, 1032, 1032, 1032, 1107, 1107, 1196, 1196, 1196, 1196]}}, "density_of_states": {"bin_width_cm-1": 100, "percent_of_modes": [19, 26, 11, 2, 3, 14, 0, 3, 2, 3, 8, 3, 3], "percent_imaginary": 1.9}, "mean_frequency_cm-1": null, "zero_point_energy_meV_per_atom": null, "vibrational_entropy_J_per_K_mol_atoms": null, "isochoric_heat_capacity_J_per_K_mol_atoms": null}, "structure": {"cell": {"a": 5.521, "c": 14.723}, "sites": [["Ba", "2a", 0, 0, 0], ["Ba", "2b", "1/3", "2/3", 0.1213], ["Ba", "2b", "1/3", "2/3", 0.8374], ["B", "2b", "1/3", "2/3", 0.4787], ["P", "2a", 0, 0, 0.2231], ["O", "2a", 0, 0, 0.3276], ["O", "6c", 0.1511, 0.8489, 0.6866], ["O", "6c", 0.4786, 0.5214, 0.478]], "relaxed_in": "r²SCAN", "starting_structure": "a calculated one from the Materials Project"}, "ground_state": {"method": "r²SCAN", "program": "our DFT code", "energy_above_hull_meV_per_atom": 29, "magnetic_order": "none"}, "notes_on_the_results": {"notes": ["There are imaginary modes at 2 of the 4 wavevectors that were calculated. The lowest calculated mode is 29i cm⁻¹ at M. It has 62% of its kinetic energy on O and 37% on Ba. O moves furthest. So the crystal would distort at 0 K, unless zero-point motion prevents it. Heat can make such a structure stable, which harmonic phonons can't show.", "The sums over the modes don't count as values, since they need every mode to be real. With every imaginary mode, which is 1.9% of all, taken as a real one of the same size, the sums over the zone give a mean frequency of 407 cm⁻¹, a zero-point energy of 75.7 meV per atom, and at 298 K an entropy of 25.3 and a heat capacity of 17.9 J/(K·mol of atoms). The lowest gap in the spectrum runs from 283 to 395 cm⁻¹."]}, "run_times": {"this_property": ["Our DFT code, r²SCAN single point (24 atoms, 32 k-points): 20 s on 4 vCPUs (AMD EPYC).", "Our DFT code, r²SCAN single point, 74 runs: from 8 s (24 atoms, 32 k-points) to 23 s (48 atoms, 16 k-points) on 16 vCPUs (AMD EPYC), summing to 20 min.", "Our DFT code, r²SCAN DFPT permittivity and Born charges with their ground state (24 atoms, 32 k-points, further k-points of its own for the field's response): 20 s on 16 vCPUs (AMD EPYC).", "phonopy, phonon spectrum and thermal properties from given force constants (24 atoms): 6 s on 4 vCPUs (AMD EPYC).", "phonopy, phonon density of states from given force constants (24 atoms): 3 s on 4 vCPUs (AMD EPYC).", "phonopy, phonon dispersion from given force constants (24 atoms): 3 s on 4 vCPUs (AMD EPYC).", "Together these used 5.3 vCPU-hours."]}}